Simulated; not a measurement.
{"property": "energy of a planar fault", "host": "Cu", "host_structure": "fcc", "fault": "coherent twin boundary on (1 1 1)", "condition": "+3% of normal strain", "series": ["The coherent twin boundary on (1 1 1) in fcc Cu, by normal strain"], "definition": "The energy is the excess over the perfect crystal, for each unit of the fault's area. The strain lies along the normal, with the plane's lattice held. Every functional's energy is at r²SCAN's constant normal stress, and counts the work done against that, which is most of the strain's effect, so their agreement on it says little.", "method": "r²SCAN, with plane waves and PAW, in a periodic cell of 16 atoms with no vacuum, and two boundaries in its 34 Å. The stacking defines the structure, so none was searched for. The atoms and the cell relaxed along the normal, keeping the threefold symmetry. The plane waves faded out smoothly about a cutoff of 450 eV, with Gaussian smearing of 0.2 eV, and energies are taken to zero width. It was relaxed on 24×24×2 k-points, and its energy is on 44×44×4. The DFT code's search for lower electronic states ran on each final structure, on the coarser mesh, and included magnetic ones. PBEsol, RPBE and LDA repeated it as single points on r²SCAN's structures, at 360, 360 and 360 eV. The structures were scaled by 0.997 for PBEsol, 1.027 for RPBE and 0.984 for LDA, which brings the pure host to that functional's own volume. There is no spin–orbit coupling, and no vibration or temperature. Neighbours are listed out to 3.08 Å, or to 1.22 times the nearest one's distance if that is more.", "known_errors": "Against measured intrinsic faults in eight fcc metals, three of them from compilations, the median error was 7% (11 mJ/m²) in r²SCAN, 9% in PBEsol and 21% in RPBE. Other stackings weren't checked, nor any hcp metal but Co. Cells half as long again moved 14 faults' energies by 1.2 mJ/m² (0.5%) on average, and at most by 9 (2.5%). A metal's expansion is an estimate, corrected by the finer mesh's stress and a guessed stiffness, and can differ by 0.05 Å from its relaxed structure's. The effect of strain or of carriers hasn't been checked against measurements.", "fault_energy_mJ_per_m2": {"r2SCAN": 20.0, "PBEsol": 18.3, "RPBE": 15.5, "LDA": 19.3}, "agreement": "The methods agree on the sign. They span 4.5, or 25% of their mean size.", "at_the_fault_r2SCAN": {"energy_for_each_cell_of_the_plane_meV": 6.9, "area_of_that_cell_ang2": 5.54, "on_the_coarser_mesh_mJ_per_m2": 12.7, "expansion_along_the_normal_ang": 0.0, "layers_by_cubic_or_hexagonal_stacking": "cccchccccccchccc", "nearest_inequivalent_atoms": [{"element": "Cu", "height_ang": -4.25, "stacking": "cubic", "neighbours_ang": "6 Cu at 2.528, 6 Cu at 2.579", "bader_charge_e": 0.0}, {"element": "Cu", "height_ang": -2.13, "stacking": "cubic", "neighbours_ang": "6 Cu at 2.528, 3 Cu at 2.578, 3 Cu at 2.583", "bader_charge_e": 0.0}, {"element": "Cu", "height_ang": 0.0, "stacking": "hexagonal", "neighbours_ang": "6 Cu at 2.528, 6 Cu at 2.583", "bader_charge_e": 0.0}]}, "perfect_crystal_r2SCAN": {"space_group": "Fm-3m (225)", "unstrained_cell_to_which_the_indices_refer": {"a_ang": 3.576, "b_ang": 3.576, "c_ang": 3.576, "alpha": 90.0, "beta": 90.0, "gamma": 90.0}, "bulk_modulus_at_fixed_shape_and_sites_GPa": 162, "stress_xx_yy_zz_GPa_tension_positive": [2.6, 2.6, 7.6], "atoms": [{"element": "Cu", "neighbours_ang": "6 Cu at 2.528, 6 Cu at 2.579", "bader_charge_e": 0.0}]}, "structure_r2SCAN": {"space_group": "P6_3/mmc (194)", "cell_ang": [[2.528, 0.0, 0.0], [1.264, 2.19, 0.0], [0.0, 0.0, 34.026]], "atoms_ang": ["Cu 0.000 0.000 -0.002", "Cu 2.528 1.460 2.124", "Cu 1.264 0.730 4.250", "Cu 0.000 0.000 6.374", "Cu 2.528 1.460 8.504", "Cu 0.000 0.000 10.635", "Cu 1.264 0.730 12.759", "Cu 2.528 1.460 14.885", "Cu 0.000 0.000 17.011", "Cu 1.264 0.730 19.137", "Cu 2.528 1.460 21.263", "Cu 0.000 0.000 23.387", "Cu 1.264 0.730 25.518", "Cu 0.000 0.000 27.648", "Cu 2.528 1.460 29.772", "Cu 1.264 0.730 31.898"]}, "run_times": ["r²SCAN relaxation of the perfect crystal, in the DFT code (1 atoms): 12 s on 8 vCPUs (AMD EPYC).", "r²SCAN relaxation of a fault, with single points of it and of the perfect crystal, in the DFT code, in which at least one calculation stopped for want of memory (16 atoms): 345 s on 16 vCPUs (AMD EPYC).", "PBEsol search for the perfect crystal's volume, in the DFT code (1 atoms): 4 s on 8 vCPUs (AMD EPYC).", "PBEsol single points on r²SCAN's structures, in the DFT code (16 atoms): 122 s on 16 vCPUs (AMD EPYC).", "RPBE search for the perfect crystal's volume, in the DFT code (1 atoms): 6 s on 8 vCPUs (AMD EPYC).", "RPBE single points on r²SCAN's structures, in the DFT code (16 atoms): 99 s on 32 vCPUs (AMD EPYC).", "LDA search for the perfect crystal's volume, in the DFT code (1 atoms): 4 s on 8 vCPUs (AMD EPYC).", "LDA single points on r²SCAN's structures, in the DFT code (16 atoms): 74 s on 32 vCPUs (AMD EPYC)."]}